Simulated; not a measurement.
{"material": "amorphous W₅₁Ti₄₉", "nominal_atomic_percent": {"Ti": 49.0, "W": 51.0}, "how_its_cells_were_made": "The learned potential PET-MAD-S 1.6 cooled 6 melts of about 100 atoms (starting temperature 2600 K) at 20 to 180 K/ps, with its pressure corrected to DFT's, to 45% of their starting temperature, and then to 300 K in a few ps. VASP, in r²SCAN at one k-point, without spin, then relaxed each glass's atoms and volume at 0 K. So fast a quench leaves more disorder than a real glass has, and the composition may really crystallise or unmix.", "cell": "Number 1 of 3. One cell's values scatter about the glass's.", "atoms_in_the_cell": {"Ti": 49, "W": 51}, "structure": {"method": "A learned potential's quench, relaxed in r²SCAN by VASP.", "cubic_cell_side_angstrom": 11.862, "positions_angstrom": {"Ti": [[11.47, 4.74, 4.14], [1.63, 4.17, 6.13], [4.24, 4.71, 5.59], [9.09, 11.63, 2.17], [6.27, 0.46, 7.21], [11.81, 11.81, 2.33], [9.08, 6.32, 3.62], [9.53, 9.03, 2.93], [9.04, 1.16, 6.08], [6.68, 3.06, 5.96], [1.34, 5.64, 1.8], [9.3, 5.31, 8.61], [8.53, 3.73, 4.15], [5.97, 1.36, 10.04], [10.01, 3.42, 6.64], [5.07, 4.22, 10.17], [2.42, 8.61, 9.16], [4.89, 0.02, 3.56], [4.93, 6.41, 0.3], [11.43, 1.06, 7.49], [5.27, 9.62, 8.42], [10.61, 9.74, 0.36], [4.01, 2.0, 5.25], [0.55, 3.97, 11.31], [7.28, 7.64, 8.2], [10.38, 11.12, 4.68], [11.63, 9.03, 9.81], [7.24, 5.63, 10.69], [10.72, 1.83, 0.46], [6.54, 0.41, 1.38], [0.34, 1.96, 5.04], [6.97, 10.03, 3.46], [8.44, 5.78, 6.3], [8.93, 7.05, 0.93], [10.15, 2.5, 9.61], [1.1, 10.83, 5.64], [8.23, 10.3, 6.46], [3.39, 2.11, 10.59], [3.52, 9.73, 4.03], [3.23, 7.73, 2.09], [5.55, 3.09, 0.57], [8.73, 9.94, 9.53], [0.9, 9.23, 3.29], [2.6, 3.86, 3.67], [10.66, 8.11, 5.17], [2.02, 6.79, 4.76], [10.29, 4.52, 1.75], [4.72, 6.93, 9.43], [7.47, 3.1, 8.53]], "W": [[4.97, 7.59, 4.19], [7.96, 9.69, 0.72], [6.53, 5.53, 4.48], [5.99, 5.06, 7.77], [10.63, 10.48, 7.44], [0.97, 1.59, 9.78], [2.4, 6.33, 10.85], [2.51, 10.6, 1.7], [7.94, 2.91, 11.13], [1.34, 10.95, 8.27], [11.31, 7.26, 2.43], [9.85, 7.95, 7.72], [1.55, 1.28, 0.52], [8.24, 2.39, 1.78], [0.12, 6.36, 9.2], [7.6, 8.03, 5.24], [5.26, 9.63, 1.45], [3.95, 9.15, 11.16], [10.94, 11.66, 10.04], [0.66, 2.94, 2.25], [10.22, 1.95, 3.42], [2.19, 1.73, 7.37], [7.35, 4.9, 1.75], [0.22, 3.83, 8.29], [2.63, 4.21, 9.15], [0.59, 8.37, 7.17], [11.4, 5.85, 6.55], [2.15, 0.55, 3.65], [4.25, 11.86, 0.18], [2.43, 6.27, 7.64], [4.6, 2.55, 7.91], [9.83, 4.81, 11.1], [3.82, 11.68, 9.18], [9.3, 7.55, 10.28], [3.68, 1.94, 2.05], [3.74, 11.53, 6.39], [5.85, 2.93, 3.35], [3.06, 8.99, 6.54], [5.69, 9.89, 5.79], [1.67, 10.89, 10.93], [4.89, 7.14, 6.74], [3.04, 4.16, 0.57], [8.64, 0.31, 11.38], [1.42, 8.49, 0.34], [6.3, 10.8, 10.66], [6.73, 7.47, 2.3], [8.61, 0.57, 8.69], [6.64, 8.26, 10.92], [11.48, 6.72, 11.75], [7.34, 0.87, 4.22], [4.59, 5.17, 2.57]]}}, "density": {"method": "The volume that VASP's r²SCAN gave after the learned potential's quench.", "known_error": "Against 31 measured amorphous metals it was 3% high on average, and its root-mean-square error in a change was 9%.", "g_per_cm3": 11.7}, "resistivity": {"method": "Calculated by the Kubo–Greenwood formula, in r²SCAN without spin, by our plane-wave PAW DFT code, at 500 eV on a shifted 3×3×3 mesh. The formula's delta function is broadened to a half-width of 0.1 eV at 1/e of its height. The conductivity is averaged over the axes. The structure is VASP's relaxed one, with no thermal motion, so the temperature enters only by the Fermi function. Spin–orbit coupling, localisation beyond the cell, and a real sample's impurities, voids and surfaces are left out.", "known_error": "It narrowly missed our bar on 93 measured amorphous metals with under 40% of Mn, Fe and Co. It was about 10% low on average, and the root-mean-square error of the logarithm was 26% (32% among films), against 53% for one constant. By a split made afterwards, the 71 that are based on transition metals give 21% against 28%, with 83% of clearly different pairs in the right order, where our bar is 85%. All ten that measure over 300 µΩ cm came out at 0.4 to 0.7 of that. Only one of the 93 held nitrogen, and none was a boride or phosphide of an early transition metal.", "at_300_k_microohm_cm": 146.0, "at_other_broadenings_microohm_cm": {"0.05 eV": 154.0, "0.2 eV": 143.0, "0.4 eV": 136.0}, "notes_on_the_results": {"cautions": ["Among the checked alloys that were calculated at 100 to 200 µΩ cm, one constant did as well as this method (22%), so a small difference from another such alloy may not be real."]}}, "density_of_states": {"method": "Our sums over the same levels, in r²SCAN without spin, by our plane-wave PAW DFT code, each broadened by exp(−x²/s²) with s = 0.15 eV, and counting both spins.", "known_error": "It wasn't checked against measurements. A measured Sommerfeld coefficient is larger than the bare one, by the electrons' coupling to vibrations and spins.", "at_the_fermi_level_per_ev_and_atom": 0.97}, "run_times": ["r²SCAN ground state and Kubo–Greenwood sums in our DFT code (100 atoms): 347 s on 16 vCPUs (AMD EPYC)."]}